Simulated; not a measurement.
{"formula": "SrPt2Al2", "space_group": "I4/mmm", "property": "plasma frequency and Fermi velocity", "method": {"name": "r²SCAN", "program": "The DFT code and BoltzTraP2 26.3.1", "known_error": "In our tests on 28 metals, its plasma frequencies missed the measured ones by 13% in the median and were mostly too high, most of all in the magnets Fe and FeSn, at 1.7 and 2.6 times the measured."}, "notes": ["BoltzTraP2 interpolated the bands from 525 irreducible k-points. The sums over the Fermi surface are at 300 K, without spin–orbit coupling. The plasma frequency is Drude's, unscreened. All electrons are taken to have one mean free path λ, which isn't calculated. Correlations that make electrons heavier are left out."], "structure": {"cell": {"a": 4.183, "c": 11.329}, "sites": [["Sr", "2a", 0, 0, 0], ["Pt", "4e", 0, 0, 0.3743], ["Al", "4d", 0, 0.5, 0.25]], "relaxed_in": "r²SCAN", "starting_structure": "a calculated one from the Open Quantum Materials Database"}, "values": {"plasma_frequency_eV": 5.76, "rms_fermi_velocity_1e5_m_per_s": 7.81, "resistivity_times_mean_free_path_1e-16_ohm_m2": 12.0, "lowest_plasma_frequency_eV": 4.11, "highest_plasma_frequency_eV": 6.43, "resistivity_times_mean_free_path_along_best_axis_1e-16_ohm_m2": 9.42, "resistivity_times_mean_free_path_along_worst_axis_1e-16_ohm_m2": 27.3}, "ground_state": {"method": "r²SCAN", "program": "dft", "energy_above_hull_meV_per_atom": 0, "magnetic_order": "none"}, "notes_on_the_results": {"notes": ["The plasma frequency is 6.43 eV in the ab plane and 4.11 along c, with a root mean square of 5.76. On their own k-mesh, these sums have 0.41 states per eV and atom at the Fermi level.", "The resistivity times λ is 9.42 × 10⁻¹⁶ Ω m² in the ab plane and 27.3 along c, with a harmonic mean of 12.0."]}, "run_times": {"this_property": ["r²SCAN single point with band energies, 4 runs (5 atoms, 512 k-points): from 13 s (bands at 87 k-points) to 16 s (bands at 320 k-points) on 4 vCPUs (AMD EPYC), summing to 60 s.", "r²SCAN single point with band energies (5 atoms, 512 k-points, bands at 525 k-points): 11 s on 16 vCPUs (AMD EPYC).", "BoltzTraP2, band interpolation and Boltzmann transport, 3 runs (5 atoms, 5 bands): from 10 s (87 irreducible k-points) to 14 s (525 irreducible k-points) on 4 vCPUs (Intel Xeon), summing to 35 s.", "Together these used 9.3 vCPU-minutes."]}}